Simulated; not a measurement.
{"formula": "Pd12ZnAl3", "space_group": "P4/mmm", "property": "orbital make-up of the electronic states", "method": {"name": "r²SCAN, with Löwdin's projections of the states", "program": "our DFT code", "known_error": "In our tests on 61 crystals, our DFT code and VASP agreed within 0.05 eV on a centre and 1 point on a share nine times in ten, but another choice of orbitals often changes a share by 10 to 60% of itself, and typically moves a centre by 0.1 eV, or by 0.3 for an early metal's d and 0.7 for a metal's p."}, "notes": ["Our DFT code projects the states on free atoms' orbitals, made orthogonal by Löwdin's method, and our own script averages over energy, so counts and shares are approximate.", "A shell's centre is the mean energy of the middle 80% of its filled states, over all its element's atoms, and its marks are the means around their 10% and 90% points. Its count includes its share of the bonds, so a formally empty shell has one too.", "In our tests against measurement (in arXiv:1505.05245 and arXiv:2007.11150), r²SCAN put the d states of Zn and Cd 1.6 to 3.2 eV too high.", "Energies are from the Fermi level, and states are counted down to −12 eV, or −17 for Zn 3d and Al 3p. A shell may have gaps between its marks, so its centre is a mean and needn't be a level. Weight in a distant band can pull a mark far out, and the centre too.", "Densities of states are of both spins, and are converged to about 5%, except beside narrow peaks and in dips. Those at the Fermi level are averaged over about 0.1 eV, so beside a steep edge they take in its tail.", "The rest of the states lies in shells that aren't named, such as most elements' outer s, or in no orbital, as between the atoms. Most metals' empty p shells aren't projected on, so their neighbours' counts and shares take in part of that weight."], "values": {"filled_shells": {"Pd 4d": {"electrons_per_atom": 9.3, "centre_eV": -2.79, "lower_mark_eV": -4.8, "upper_mark_eV": -0.8}, "Zn 3d": {"electrons_per_atom": 10.0, "centre_eV": -6.93, "lower_mark_eV": -7.1, "upper_mark_eV": -6.3}, "Al 3p": {"electrons_per_atom": 1.9, "centre_eV": -3.9, "lower_mark_eV": -5.9, "upper_mark_eV": -1.2}}, "states_at_the_fermi_level_per_eV_per_atom": 0.8, "mean_states_per_eV_per_atom_in_ranges_from_the_fermi_level": {"−1.5 to 0 eV": 1.18, "−0.3 to 0 eV": 1.05, "0 to 0.3 eV": 0.58, "0 to 1.5 eV": 0.26}, "shares_at_the_fermi_level_percent": {"Pd 4d": 80, "Al 3p": 3, "the rest": 17}, "states_at_the_fermi_level_per_eV_per_atom_of_its_element": {"Pd 4d": 0.84, "Zn 3d": 0.015, "Al 3p": 0.13}}, "structure": {"cell": {"a": 3.873, "c": 15.483}, "sites": [["Pd", "1a", 0, 0, 0], ["Pd", "1b", 0, 0, 0.5], ["Pd", "2g", 0, 0, 0.2509], ["Pd", "4i", 0, 0.5, 0.1264], ["Pd", "4i", 0, 0.5, 0.3751], ["Zn", "1c", 0.5, 0.5, 0], ["Al", "1d", 0.5, 0.5, 0.5], ["Al", "2h", 0.5, 0.5, 0.2486]], "relaxed_in": "r²SCAN", "starting_structure": "a calculated one from the Alexandria database"}, "ground_state": {"method": "r²SCAN", "program": "our DFT code", "energy_above_hull_meV_per_atom": 54, "magnetic_order": "none"}, "notes_on_the_results": {"notes": ["Within 1.5 eV of the Fermi level the density of states, per eV and atom and averaged over about 0.1 eV, is highest (2.11) at the lower end of that range. Within 1.5 eV of the Fermi level it is lowest (0.14) at +1.35 eV."]}, "run_times": {"this_property": ["Our DFT code, r²SCAN single point with density of states (16 atoms, 243 k-points, 1,445-point k-mesh for the density of states): 18 s on 16 vCPUs (AMD EPYC)."]}}